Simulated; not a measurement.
{"formula": "Ba2ScGeS5", "space_group": "Cmc2_1", "property": "electric field gradients and quadrupole couplings", "method": {"name": "r²SCAN+rVV10", "program": "dft", "known_error": "In our tests on 74 crystals, 83 quadrupole couplings of various elements lay typically 10% from the measured ones, and within 25% four times in five, though small ones can be far off."}, "notes": ["The gradients are for atoms at rest. Vzz is the tensor's principal value of largest size. A coupling is the size of eQVzz/h, for the isotope's tabulated quadrupole moment Q (Stone, IAEA, INDC(NDS)-0833, 2021). A site's number counts its element's sites in the structure's order."], "caution": "Some of these results are doubtful; see the notes after them.", "structure": {"cell": {"a": 4.225, "b": 17.455, "c": 12.343}, "sites": [["Ba", "4a", 0, 0.1204, 0], ["Ba", "4a", 0, 0.1299, 0.3663], ["Sc", "4a", 0, 0.2059, 0.6626], ["Ge", "4a", 0, 0.4424, 0.2452], ["S", "4a", 0, 0.048, 0.6663], ["S", "4a", 0, 0.2987, 0.0342], ["S", "4a", 0, 0.315, 0.3069], ["S", "4a", 0, 0.345, 0.6808], ["S", "4a", 0, 0.5, 0.4082]], "relaxed_in": "r²SCAN+rVV10", "starting_structure": "a calculated one from the Alexandria database"}, "values": {"sites": {"Ba1": {"Vzz_1e21_V_per_m2": 6.72, "asymmetry": 0.97, "isotope": "137Ba", "quadrupole_coupling_size_MHz": 38.3, "highest_NQR_line_MHz": 22.0}, "Ba2": {"Vzz_1e21_V_per_m2": -6.39, "asymmetry": 0.6, "isotope": "137Ba", "quadrupole_coupling_size_MHz": 36.5, "highest_NQR_line_MHz": 19.3}, "Sc": {"Vzz_1e21_V_per_m2": 3.02, "asymmetry": 0.95, "Vzz_axis": "at 90° to its shortest bond (to S)", "isotope": "45Sc", "quadrupole_coupling_size_MHz": 16.1, "highest_NQR_line_MHz": 3.11}, "Ge": {"Vzz_1e21_V_per_m2": -8.07, "asymmetry": 0.65, "isotope": "73Ge", "quadrupole_coupling_size_MHz": 38.2, "highest_NQR_line_MHz": 6.15}, "S1": {"Vzz_1e21_V_per_m2": 16.0, "asymmetry": 0.11, "isotope": "33S", "quadrupole_coupling_size_MHz": 26.9, "highest_NQR_line_MHz": 13.5}, "S2": {"Vzz_1e21_V_per_m2": 4.01, "asymmetry": 0.49, "isotope": "33S", "quadrupole_coupling_size_MHz": 6.72, "highest_NQR_line_MHz": 3.49}, "S3": {"Vzz_1e21_V_per_m2": 8.05, "asymmetry": 0.63, "isotope": "33S", "quadrupole_coupling_size_MHz": 13.5, "highest_NQR_line_MHz": 7.19}, "S4": {"Vzz_1e21_V_per_m2": 1.06, "asymmetry": 0.23, "isotope": "33S", "quadrupole_coupling_size_MHz": 1.78, "highest_NQR_line_MHz": 0.898}, "S5": {"Vzz_1e21_V_per_m2": 13.1, "asymmetry": 0.02, "isotope": "33S", "quadrupole_coupling_size_MHz": 22.1, "highest_NQR_line_MHz": 11.0}}}, "ground_state": {"method": "r²SCAN+rVV10", "program": "dft", "energy_above_hull_meV_per_atom": 85, "magnetic_order": "none"}, "notes_on_the_results": {"notes": ["At Ba1, Ba2, Ge, S1, S2, S3, S4 and S5, a coarser mesh of k-points may change the gradient by up to a quarter, or by 0.04 × 10²¹ V/m² where it is small.", "Where the asymmetry is near 1, Vzz's sign and axis say little."]}, "run_times": {"this_property": ["r²SCAN+rVV10 single point with electric field gradients, 2 runs (18 atoms): 25 s (192 k-points) and 43 s (432 k-points) on 16 vCPUs (AMD EPYC)."]}}